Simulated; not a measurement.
{"formula": "LaY3S4", "space_group": "Cmmm", "property": "orbital make-up of the electronic states", "method": {"name": "r²SCAN, with Löwdin's projections of the states", "program": "our DFT code", "known_error": "In our tests on 61 crystals, our DFT code and VASP agreed within 0.05 eV on a centre and 1 point on a share nine times in ten, but another choice of orbitals often changes a share by 10 to 60% of itself, and typically moves a centre by 0.1 eV, or by 0.3 for an early metal's d and 0.7 for a metal's p."}, "notes": ["Our DFT code projects the states on free atoms' orbitals, made orthogonal by Löwdin's method, and our own script averages over energy, so counts and shares are approximate.", "A shell's centre is the mean energy of the middle 80% of its filled states, over all its element's atoms, and its marks are the means around their 10% and 90% points. Its count includes its share of the bonds, so a formally empty shell has one too.", "Energies are from the Fermi level, and states are counted down to −12 eV, or −17 for La 5d, Y 4d and S 3p. A shell may have gaps between its marks, so its centre is a mean and needn't be a level. Weight in a distant band can pull a mark far out, and the centre too.", "Densities of states are of both spins, and are converged to about 5%, except beside narrow peaks and in dips. Those at the Fermi level are averaged over about 0.1 eV, so beside a steep edge they take in its tail.", "The rest of the states lies in shells that aren't named, such as most elements' outer s, or in no orbital, as between the atoms. Most metals' empty p shells aren't projected on, so their neighbours' counts and shares take in part of that weight.", "The d shells of La and Y are wide enough to take in part of the neighbours' states, so their weight in the filled states and at the Fermi level can be too high.", "The f shell of La is empty in the free atom, so its count is mixed in from other states, and its weight in the filled states and at the Fermi level depends much on the projection."], "values": {"filled_shells": {"La 5d": {"electrons_per_atom": 2.3, "centre_eV": null, "lower_mark_eV": null, "upper_mark_eV": -0.3}, "La 4f": {"electrons_per_atom": 0.2, "centre_eV": -2.49, "lower_mark_eV": -5.6, "upper_mark_eV": -0.1}, "Y 4d": {"electrons_per_atom": 2.1, "centre_eV": null, "lower_mark_eV": null, "upper_mark_eV": -0.3}, "S 3p": {"electrons_per_atom": 4.6, "centre_eV": -5.32, "lower_mark_eV": -6.4, "upper_mark_eV": -4.5}}, "states_at_the_fermi_level_per_eV_per_atom": 0.46, "mean_states_per_eV_per_atom_in_ranges_from_the_fermi_level": {"−1.5 to 0 eV": 0.29, "−0.3 to 0 eV": 0.45, "0 to 0.3 eV": 0.51, "0 to 1.5 eV": 0.66}, "shares_at_the_fermi_level_percent": {"Y 4d": 58, "La 5d": 20, "S 3p": 8, "La 4f": 6, "the rest": 8}, "states_at_the_fermi_level_per_eV_per_atom_of_its_element": {"La 5d": 0.73, "La 4f": 0.22, "Y 4d": 0.71, "S 3p": 0.072}}, "structure": {"cell": {"a": 7.982, "b": 11.243, "c": 3.957}, "sites": [["La", "2a", 0, 0, 0], ["Y", "2b", 0.5, 0, 0], ["Y", "4f", 0.25, 0.25, 0.5], ["S", "4h", 0.2637, 0, 0.5], ["S", "4i", 0, 0.2567, 0]], "relaxed_in": "r²SCAN", "starting_structure": "a calculated one from the Alexandria database"}, "ground_state": {"method": "r²SCAN", "program": "our DFT code", "energy_above_hull_meV_per_atom": 14, "magnetic_order": "none"}, "notes_on_the_results": {"notes": ["Part of La 5d lies far down, among the s bands, which pull its lower mark down to −11.1 eV, and can pull its centre too, which comes out at −3.85 eV, so neither is given as a value.", "Part of Y 4d lies far down, among the s bands, which pull its lower mark down to −11.0 eV, and can pull its centre too, which comes out at −3.95 eV, so neither is given as a value.", "Within 1.5 eV of the Fermi level the density of states, per eV and atom and averaged over about 0.1 eV, is highest (1.04) at the upper end of that range. Within 1.5 eV of the Fermi level it is lowest (0.15) at the lower end of that range."]}, "run_times": {"this_property": ["Our DFT code, r²SCAN single point with density of states (8 atoms, 324 k-points, 1,700-point k-mesh for the density of states): 16 s on 16 vCPUs (AMD EPYC)."]}}